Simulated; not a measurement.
{"formula": "CsBiP2S6", "space_group": "P2_1", "property": "spin–orbit splittings at the band edges", "method": {"name": "r²SCAN with spin–orbit coupling", "program": "dft", "known_error": "In our tests on 11 semiconductors with no atom heavier than tellurium, r²SCAN's split-off energies were typically 5% under the measured ones (in Carrier and Wei, arXiv:cond-mat/0403409), while its gaps are usually too narrow, and its spin splittings have had only one test against measurement (Sakano et al., arXiv:1205.3005)."}, "notes": ["The bands, and so the gap, were made self-consistent with spin–orbit coupling, with no atom moved.", "Coordinates of k are in the reciprocal axes of the conventional cell.", "The remaining notes are on the crystal's structure and ground state.", "Without spin–orbit coupling, the gap in r²SCAN+rVV10 of a compound of Pb, Bi or Po can be far wider than the real one, as it is in PbTe and Bi₂Te₃.", "With spin–orbit coupling a gap in r²SCAN+rVV10 is usually too narrow, so it needn't be nearer the real one than the gap without."], "values": {"r²SCAN_gap_without_the_coupling_eV": 2.69, "r²SCAN_gap_with_the_coupling_eV": 1.95, "valence_top_at": "near k = (0.33, 0, 0)", "conduction_bottom_at": "near k = (0.12, 0, 0.29)", "valence_spin_splitting_meV": 15, "valence_spin_splitting_coefficient_α_eV_Å": 0.09, "conduction_spin_splitting_meV": 60, "conduction_spin_splitting_coefficient_α_eV_Å": 0.27}, "structure": {"cell": {"a": 6.805, "b": 7.374, "c": 10.517, "beta": 94.54}, "sites": [["Cs", "2a", 0.2311, 0, 0.0069], ["Bi", "2a", 0.2801, 0.7768, 0.4846], ["P", "2a", 0.1791, 0.3084, 0.336], ["P", "2a", 0.2709, 0.544, 0.219], ["S", "2a", 0.0622, 0.7315, 0.2519], ["S", "2a", 0.0814, 0.7165, 0.7379], ["S", "2a", 0.1569, 0.4239, 0.5133], ["S", "2a", 0.2816, 0.4758, 0.0384], ["S", "2a", 0.404, 0.1234, 0.3377], ["S", "2a", 0.472, 0.1275, 0.6823]], "relaxed_in": "r²SCAN+rVV10", "starting_structure": "a guess, made by putting other elements into another crystal's structure, and relaxing or resizing it with learned potentials"}, "ground_state": {"method": "r²SCAN+rVV10", "program": "dft", "energy_above_hull_meV_per_atom": 0, "magnetic_order": "none"}, "notes_on_the_results": {"notes": ["Without the coupling, neither edge is a threefold level that lies clear of the other bands, so no split-off energy is given.", "Spins at the valence edge: the band's two branches lie 15 meV apart. The edge lies 0.154 Å⁻¹ from the zone-boundary point k = (0.5, 0, 0), where time reversal makes them meet, and 6.2 meV higher than the band there. Near that point they part by 2αk, with a linear coefficient α of 0.09 eV Å roughly along [3 0 1], under 0.05 along [1 0 −3], and next to nothing at right angles to both. The spins point towards the point or away from it, in a radial pattern, one way where k lies roughly along [2 0 3] and the other way where it lies across that. Their component along any one axis makes up at most 77% of their squared length, with each direction of k weighted by its splitting squared. Rashba's pattern makes up 10% of the spins' squared length, with the same weights.", "Spins at the conduction edge: the band's two branches lie 60 meV apart. The edge lies 0.163 Å⁻¹ from the zone-boundary point k = (0, 0, 0.5), where time reversal makes them meet, and 25 meV lower than the band there. Near that point they part by 2αk, with a linear coefficient α of 0.27 eV Å along [2 0 −1] and 0.21 across it. The spins turn the opposite way to k as k goes round the point, in Dresselhaus's pattern. Their component along any one axis makes up at most 65% of their squared length, with each direction of k weighted by its splitting squared. But the spin–orbit field that splits the branches keeps less to one axis than the spins do, since they follow it more fully along some axes than along others. The field's share, which is the largest α² over the sum of α² along α's three principal axes, is 45%, and counts as the overall share. Rashba's pattern makes up 2% of the spins' squared length, with the same weights."]}, "run_times": {"this_property": ["r²SCAN single point (20 atoms, 24 k-points): 16 s on 4 vCPUs (Intel Xeon).", "r²SCAN single point (20 atoms, 80 k-points): 22 s on 16 vCPUs (Intel Xeon).", "r²SCAN single point with band energies, 2 runs (20 atoms, 24 k-points): 14 s (bands at 15 k-points) and 23 s (bands at 55 k-points) on 16 vCPUs (Intel Xeon).", "r²SCAN single point with band energies (20 atoms, 24 k-points, bands at 10 k-points): 43 s on 4 vCPUs (Intel Xeon).", "r²SCAN+SOC single point with band energies (20 atoms, 24 k-points, with a search for the band edges over many further k-points): 2.7 min on 16 vCPUs (Intel Xeon).", "Together these used 63 vCPU-minutes."]}}